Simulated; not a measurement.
{"formula": "Sr2IrSi2", "space_group": "C2/m", "property": "optical response and colour of a metal", "method": {"name": "r²SCAN", "program": "dft", "known_error": "In our tests on 21 metals, its reflectance near 633 nm missed the measured one by 4 percentage points in the median, but by 19 to 28 in copper, TiN and AuAl₂, and in an earlier test by 38 in VN."}, "notes": ["The spectrum is that of independent particles, without local fields or spin–orbit coupling. The free electrons' damping isn't calculated, but taken as 0.1 eV. The transitions between bands are smeared by 0.1 eV, and their lifetimes, which would smooth peaks and dips, are left out.", "A reflectance is a flat surface's at normal incidence, and the colour is that of its mirror reflection in daylight. They and ε are means over polarisations. The film is free-standing and has that mean ε, and the sunlight is AM1.5G. The sphere is far smaller than the wavelength, and a value for a range is a mean over photon energy.", "The lowest plasmon is taken as the first energy at which ε₁ rises through zero with an ε₂ under 2, or under 5 if that zero is sharp. The strongest peak of energy loss can lie far higher. Over 8 eV ε₁ often grazes zero, so the plasmon can be many eV wide, and another zero could have counted. Its energy hasn't been tested against measurement."], "structure": {"cell": {"a": 12.131, "b": 4.332, "c": 10.649, "beta": 121.36}, "sites": [["Sr", "4i", 0.0089, 0, 0.1696], ["Sr", "4i", 0.1812, 0, 0.6008], ["Ir", "4i", 0.2835, 0, 0.1277], ["Si", "4i", 0.3192, 0, 0.9295], ["Si", "4i", 0.5096, 0, 0.6272]], "relaxed_in": "r²SCAN", "starting_structure": "a guess, made by putting other elements into a known structure and scaling its cell"}, "values": {"unscreened_plasma_energy_of_free_electrons_eV": 2.73, "least_unscreened_plasma_energy_over_polarisations_eV": 1.85, "polarisation_of_plasmon_and_onset": "in the direction in which the crystal conducts best", "lowest_plasmon_eV": 13.62, "interband_onset_eV": null, "reflectance_percent": {"450 nm": 41, "550 nm": 41, "633 nm": 42, "650 nm": 43}, "permittivity_at_633_nm": {"ε1": 3.8, "ε2": 12}, "interband_ε2": {"0.5 eV": 20, "0.75 eV": 15, "1 eV": 15, "1.25 eV": 16, "1.5 eV": 16, "2 eV": 12, "3 eV": 9.3, "5 eV": 6.5}, "colour_CIELAB": {"L*": 71, "a*": -1, "b*": 1, "C*": 2}, "sunlight_absorbed_by_an_opaque_piece_percent": 55, "daylight_through_a_10_nm_film_percent": 34, "width_of_hyperbolic_range_eV": 0.0, "absorption_of_a_small_sphere_in_water_um2_per_um3": {"400 to 700 nm": 18, "700 to 1350 nm": 6.7}, "mean_interband_ε2_from_800_to_2500_nm": 16}, "ground_state": {"method": "r²SCAN", "program": "dft", "energy_above_hull_meV_per_atom": 91, "magnetic_order": "none"}, "notes_on_the_results": {"notes": ["The free electrons' plasma energy is 2.73 eV (3.6 along b, 2.5 at 54° from a and 1.8 at 23° from c). The plasmon is given for light polarised in the direction in which the crystal conducts best. That polarisation's ε₁ first rises through zero at 1.29 eV, but with an ε₂ of 13 that is too damped to count as a plasmon. The lowest zero that is sharp, or has little loss, is the plasmon at 13.62 eV.", "For light polarised in the direction in which the crystal conducts best, the ε₂ of the transitions between bands is already over 1 at 0.3 eV, the lowest energy that is looked at, so no onset is given. A clear window, in which it stays under 1 just above the plasmon, is looked for only where the plasmon lies under 5 eV.", "The absorption of a small sphere of it in water has no strong, clear peak between 0.5 and 5 eV, but rises to 68 μm² per μm³ by 5 eV. The sphere's plasmon needs ε₁ near −3.5 and a small ε₂.", "From 5.20 eV to 7.32 eV, ε₁ is negative for one polarisation and positive for another, and that is the widest of several such stretches. But to count as hyperbolic it has to be larger in size than ε₂ in both, and no such range is 0.05 eV wide. Within that stretch it comes nearest at 5.56 eV, where ε is −1.2 + 4.6i perpendicular to the ab plane and 0.93 + 4.7i along b."]}, "run_times": {"this_property": ["r²SCAN single point with independent-particle optics (10 atoms, 240 k-points, 120-point k-mesh for the optics, 143 bands, k·p interpolation between the k-points): 99 s on 4 vCPUs (AMD EPYC)."]}}